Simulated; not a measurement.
{"formula": "Mg3ZnO4", "space_group": "P-43m", "property": "piezoelectric response", "method": {"name": "r²SCAN, from the Berry phases and stresses of strained cells, the Born charges and the vibrations at Γ, at 0 K", "program": "dft", "known_error": "In our tests of r²SCAN on three crystals like wurtzite, d₃₃ was 2 to 20% from the measured one, and a soft crystal's coefficients, or those whose electrons' and atoms' parts largely cancel, can be much further off."}, "notes": ["The coefficients are the independent ones of one domain, in Voigt's notation, with x along a and y in the plane of a and b. e is for a held strain, and d for a free crystal. Both change sign in the inverted crystal.", "The remaining notes are on the crystal's structure and ground state.", "The gap in r²SCAN is typically 20 to 30% too narrow, by our tests."], "caution": "The crystal's structure or ground state is in some doubt; see the notes after the results.", "values": {"largest_longitudinal_e_C_per_m2": 0.89, "largest_longitudinal_d_pC_per_N": 5.5, "largest_shear_d_pC_per_N": 9.5, "size_of_hydrostatic_d_pC_per_N": 0.0, "largest_longitudinal_g_mV_m_per_N": 87.1, "largest_thickness_coupling_k2_percent": 5.6, "largest_shear_thickness_coupling_k2_percent": 11.6, "largest_clamped_film_e31f_C_per_m2": 0.77, "largest_harvesting_figure_GPa": 10.7, "e_C_per_m2": {"e14": 0.77}, "d_pC_per_N": {"d14": 9.5}, "elastic_constants_GPa": {"C11": 161, "C12": 117, "C44": 81.5}}, "structure": {"cell": {"a": 4.557}, "sites": [["Mg", "3c", 0, 0.5, 0.5], ["Zn", "1a", 0, 0, 0], ["O", "4e", 0.2518, 0.2518, 0.2518]], "relaxed_in": "r²SCAN", "starting_structure": "a calculated one from the Alexandria database"}, "ground_state": {"method": "r²SCAN", "program": "dft", "energy_above_hull_meV_per_atom": 107, "magnetic_order": "none"}, "notes_on_the_results": {"notes": ["The longitudinal e is largest in size along [111], at +0.89 C/m². Of that, −0.41 comes from the electrons with the atoms held, and +1.30 from the atoms' shifts.", "A plate's most nearly longitudinal thickness vibration has a coupling k² of up to 5.6%, with the plate's normal along [111]. Along it, the static permittivity with the cell held is 6.3, and the stiffness against stretching is 240 GPa. A shear thickness vibration's k² is up to 11.6%, with the normal along [110]. Its motion is along (x, y, z) = (0.00, 0.00, 1.00), with an e of 0.77 C/m² in size and a stiffness at zero field of 81.5 GPa. The static permittivity along that normal is 6.3.", "In a film that its substrate holds in the plane, the transverse coefficient e₃₁,f, which is the charge on its faces for a stretch in the plane, is up to 0.77 C/m² in size, with the film's normal along [001]. With that normal, e₃₁,f is −0.77 C/m² for a stretch along (x, y, z) = (0.71, −0.71, 0.00), against +0.77 for one across that. Of the −0.77, +0.35 comes from the electrons with the atoms held, and −1.12 from the atoms' shifts. The harvesting figure e₃₁,f²/ε is up to 10.7 GPa, with the normal along [001], where the film's relative permittivity is 6.3.", "In size, the largest longitudinal d is 5.5 pC/N, along [111]. The largest voltage coefficient g of a plate with electrodes on its faces, which is d over the free crystal's permittivity, both along its normal, is 87.1 mV m/N, along [111]. The largest shear coefficient of any cut is 9.5 pC/N in size, with the field along [001], and the shear in the plane normal to the field. The crystal isn't polar, so an equal pressure on all sides gives no polarisation.", "The remaining notes are on the crystal's structure and ground state.", "Another structure of this formula, one from the Materials Project in space group Pm-3m, lies 85 meV per atom below the crystal."]}, "run_times": {"this_property": ["r²SCAN DFPT Γ-point phonons, permittivity and Born charges with their ground state (8 atoms, 5×5×5 k-mesh, further k-points of its own for the field's response): 24 s on 4 vCPUs (AMD EPYC).", "r²SCAN single point with Berry-phase polarisation, 3 runs (8 atoms, 6×6×6 k-mesh): 5 to 8 s each on 4 vCPUs (AMD EPYC), summing to 19 s.", "Together these used 2.9 vCPU-minutes."]}}